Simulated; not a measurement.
{"material": "amorphous LaAlO₃", "defect": "Zn in place of Al", "method": "These results are calculated by density functional theory, in the hybrid HSE06 unless a key names another functional. The film is modelled by 6 periodic cells, with no surface, which were chosen from 8 for a low energy and a wide gap. First the learned potential PET-MAD-S 1.6 quenched them from the melt at about 60 K/ps, with springs to keep hot anions from pairing. r²SCAN then aged each by keeping whichever of over 100 local disturbances lowered it, and r²SCAN+rVV10 relaxed it to zero stress. Plain r²SCAN then relaxed its atoms once more. Each site is a random Al atom of a cell. The film only relaxes about the defect, and isn't melted or annealed with it, so an impurity that was there during growth may be bonded otherwise. Our plane-wave PAW DFT code relaxed each charge at fixed volume and spin, first in r²SCAN (500 eV) from distorted starts and from the neighbouring charges' structures, and then in HSE06 (450 eV) from the best of those, at the k-point (¼, ¼, ¼), with Γ too for the band edges. Spin–orbit coupling and zero-point motion are left out. Charged cells have Kumagai and Oba's correction, and vertical levels that of Gake et al., both in our own code, with the film's dielectric constants from perturbation theory in r²SCAN, at Γ in one to three of its cells.", "known_error": "In our tests, mostly on vacancies, H and main-group guests in oxides and nitrides, a site's thermodynamic level in HSE06 moved by 0.05 eV in VASP at the same structures (root mean square), by 0.2 in a cell four times as large, and by 0.2 with 60% more starts, which moved a mean of six sites by 0.1. Most hardly moved, and a few by 1 eV or more. Those starts moved HSE06's vertical levels by 0.4 eV, and formation energies in both HSE06 and r²SCAN by 0.2, apart from two sites in Si₃N₄. Where we compared them, HSE06's gaps of such cells lay from about 1.5 eV under measured ones (SiO₂ and AlN) to about 1 over (Nb₂O₅), so whether a level near an edge is in a real film's gap isn't settled.", "check_against_measurements": "In HSE06, eleven vertical levels in amorphous oxides were 0.9 eV from measured absorption, photoemission and detrapping energies (root mean square), which misses our bar of 0.6, though an absorption also has the attraction that these leave out. The error in a change was 1.2 eV, against 2.1 for predicting none. HSE06's thermodynamic levels in two silicate glasses failed against redox potentials in melts: under 80% of pairs were in order, and changes were worse than predicting none. A melt compensates each charge and these cells don't, and the errors follow the defect's charge, by about 1 eV for each unit.", "definitions": "A level is the Fermi level at which two relaxed charges are equal in energy, whatever barrier lies between them. A vertical level keeps the atoms of its first charge, and has no attraction between electron and hole. Each method's edges are its own highest filled and lowest empty levels of the same cell with nothing added. They can be tail states, and they and the film's own traps can lie on the miscoordinated atoms that a fast quench leaves. U is the level at which a charge gains an electron less that at which it loses one. It is given only at sites where every carrier is on or beside the defect, and the spin on the Zn changes in both steps with no bond between anions made or broken, so its mean needn't be the difference of the mean levels. A carrier counts as spread if under about half of it lies in a sphere of 15 atoms' volume. So small a cell can't hold a shallow, hydrogen-like state. A state with no unpaired electron is spin-restricted. Each method has its own state of each charge, which is the lowest that it found, except that one with a spread carrier has to be 0.7 eV lower to count, and one with a carrier trapped elsewhere 0.5 eV. Charges that weren't tried can be lower, as the film itself can trap further carriers. A bond is any contact within 0.45 Å of the covalent radii's sum that no third atom bridges at over 80°. Formation energies have the Fermi level at the method's own valence edge, and exchange atoms with hcp Zn and fcc Al. They leave out what the glass itself gained, where undoing the defect shows a gain. If the Zn held all the change, its formal valence would be the charge plus 3. An atom's spin or share is that in its Voronoi cell.", "charges_tried": ["0", "−1"], "site": "1 of 6", "place_angstrom": [2.59, 4.5, 3.79], "bonds_of_the_Al_that_was_there_in_r2scan": "O at 1.72, O at 1.74, O at 1.76, O at 1.80 Å", "the_host_cells_atoms_by_number_of_bonds_in_r2scan": {"Al": {"4": 18, "5": 3}, "La": {"6": 6, "7": 9, "8": 5, "9": 1}, "O": {"3": 19, "4": 42, "5": 2}}, "structure_before_relaxing_made_from_the_r2scan_host": {"lattice_angstrom": [[11.308, -0.097, 0.206], [-0.097, 11.416, 0.007], [0.204, 0.007, 11.607]], "positions_angstrom": {"Al1": [1.47, 2.74, 6.25], "Al2": [2.61, 8.55, 4.9], "Al3": [5.11, 5.37, 9.05], "Al4": [10.72, 0.56, 5.37], "Al5": [3.9, 3.0, 1.41], "Al6": [9.84, 9.94, 7.42], "Al7": [10.85, 7.65, 5.43], "Al8": [9.4, 4.23, 0.49], "Al9": [3.88, 0.74, 11.05], "Al10": [4.68, 2.21, 4.29], "Al11": [1.26, 10.45, 0.66], "Al12": [3.54, 9.13, 10.35], "Al13": [1.08, 6.88, 10.67], "Al14": [7.06, 7.38, 7.76], "Al15": [10.46, 9.15, 10.4], "Al16": [0.74, 9.8, 3.15], "Al17": [0.61, 4.41, 1.35], "Al18": [4.67, 7.02, 3.39], "Al19": [3.34, 0.16, 5.91], "Al20": [7.64, 9.97, 2.11], "La21": [6.93, 4.98, 2.39], "La22": [7.05, 3.17, 10.75], "La23": [7.0, 4.27, 6.32], "La24": [4.63, 10.68, 2.52], "La25": [1.61, 1.46, 2.86], "La26": [2.09, 5.69, 7.29], "La27": [3.55, 5.96, 0.56], "La28": [10.14, 7.19, 1.77], "La29": [7.06, 10.79, 10.01], "La30": [7.03, 7.64, 11.42], "La31": [4.37, 8.85, 7.37], "La32": [9.77, 5.81, 8.59], "La33": [1.37, 3.31, 9.9], "La34": [1.24, 11.2, 8.58], "La35": [10.24, 0.76, 11.65], "La36": [6.98, 11.3, 6.13], "La37": [7.73, 7.98, 4.71], "La38": [4.73, 2.14, 8.08], "La39": [10.33, 4.53, 4.85], "La40": [9.42, 1.89, 8.11], "La41": [8.16, 1.67, 3.16], "O42": [8.83, -0.09, 1.9], "O43": [5.46, 1.11, 10.31], "O44": [1.05, 4.07, 3.05], "O45": [3.28, 5.95, 3.18], "O46": [8.37, 1.33, 10.23], "O47": [6.22, 4.05, 8.69], "O48": [2.42, 3.74, 0.78], "O49": [3.03, 7.37, 6.08], "O50": [0.83, 0.72, 0.96], "O51": [9.27, 3.98, 6.99], "O52": [4.03, 8.61, 3.82], "O53": [9.3, 4.18, 10.26], "O54": [8.14, 8.28, 2.21], "O55": [8.94, 9.78, 10.97], "O56": [5.25, 9.03, 9.96], "O57": [11.01, 3.25, 0.4], "O58": [10.76, 9.21, 8.68], "O59": [0.01, 11.2, 3.86], "O60": [0.2, 9.25, 1.59], "O61": [5.29, 3.91, 0.98], "O62": [2.28, 4.11, 5.46], "O63": [8.03, 6.43, 6.65], "O64": [5.95, 1.5, 3.35], "O65": [5.06, 2.96, 5.77], "O66": [0.86, 5.82, 9.3], "O67": [6.89, 10.2, 3.76], "O68": [5.47, 5.98, 10.64], "O69": [3.55, 4.52, 8.88], "O70": [0.3, 2.2, 5.05], "O71": [9.04, 0.99, 5.26], "O72": [10.21, 4.85, 2.09], "O73": [9.87, 6.86, 4.19], "O74": [2.8, 9.53, 8.83], "O75": [7.05, 1.78, 7.45], "O76": [2.47, 1.4, 6.81], "O77": [3.68, 3.2, 3.19], "O78": [5.31, 6.98, 1.72], "O79": [2.21, 10.49, 2.44], "O80": [11.23, 1.38, 9.61], "O81": [0.78, 3.56, 7.61], "O82": [0.45, 10.33, 10.75], "O83": [5.43, 6.63, 7.86], "O84": [3.59, 0.8, 4.32], "O85": [8.13, 3.95, 4.2], "O86": [8.21, 5.77, 0.66], "O87": [6.28, 10.05, 0.96], "O88": [6.06, 6.34, 4.24], "O89": [0.99, 5.96, 0.57], "O90": [4.71, 11.34, 6.86], "O91": [3.79, 1.29, 1.13], "O92": [8.23, 3.04, 1.16], "O93": [2.86, 1.42, 9.79], "O94": [11.26, 6.31, 6.47], "O95": [3.17, 10.48, 11.45], "O96": [10.81, 7.54, 10.97], "O97": [0.94, 8.45, 4.29], "O98": [9.76, 8.92, 5.99], "O99": [7.98, 7.35, 9.24], "O100": [2.65, 7.69, 10.85], "O101": [6.69, 8.86, 6.8], "O102": [10.95, -0.05, 6.99], "O103": [2.56, 10.01, 5.87], "O104": [8.41, 10.8, 7.94], "Zn105": [2.59, 4.5, 3.79]}}, "gap_in_hse06_ev": 5.22, "gap_in_r2scan_ev": 4.06, "levels": [{"charges": "0/−1", "above_valence_edge_in_hse06_ev": 1.01, "below_conduction_edge_in_hse06_ev": 4.21, "above_valence_edge_in_r2scan_ev": 0.32, "notes_on_hse06": ["Here a carrier lies mainly on the film's atoms beyond the defect's first neighbours at charge 0, in a trap that the film has anyway or that the defect made."]}], "states_in_hse06": [{"charge": "0", "unpaired_electrons": 1, "carriers": "some trapped elsewhere in the film", "lowest_of_the_charges_tried_at_fermi_levels": "below 1.01 eV", "formation_energy_in_r2scan_ev": 5.78, "bonds_of_the_added_Zn": "O at 1.86, O at 1.90, O at 2.00, O at 2.02 Å", "atoms_with_most_spin": [{"atom": "O75", "spin": 0.86, "from_the_added_atom_angstrom": 6.6, "bonds": "La at 2.47, La at 2.56, La at 2.57 Å"}], "other_minima": [{"uncorrected_energy_over_this_in_hse06_ev": 0.95, "unpaired_electrons": 1, "carriers": "on or beside the defect"}], "unpaired_electrons_tried_in_either_method": [1], "starts": {"HSE06": 3, "r²SCAN": 9}, "largest_force_ev_per_angstrom": 0.032, "relaxed_positions_of_atoms_that_moved_over_0.15_angstrom": {"La23": [6.95, 4.47, 6.21], "La36": [6.92, 11.21, 6.01], "La40": [9.56, 1.99, 8.18], "O44": [0.89, 3.91, 3.04], "O45": [3.3, 6.08, 2.98], "O62": [2.31, 3.99, 5.63], "O64": [5.99, 1.28, 3.5], "O65": [5.28, 2.77, 5.84], "O75": [7.08, 1.6, 7.68], "O77": [3.83, 3.13, 3.2], "O81": [0.64, 3.47, 7.68]}}, {"charge": "−1", "unpaired_electrons": 0, "lowest_of_the_charges_tried_at_fermi_levels": "above 1.01 eV", "formation_energy_in_r2scan_ev": 6.1, "correction_included_in_hse06_ev": 0.08, "bonds_of_the_added_Zn": "O at 1.86, O at 1.89, O at 2.01, O at 2.01 Å", "unpaired_electrons_tried_in_either_method": [0], "starts": {"HSE06": 1, "r²SCAN": 7}, "largest_force_ev_per_angstrom": 0.021, "relaxed_positions_of_atoms_that_moved_over_0.15_angstrom": {"O44": [0.88, 3.9, 3.01], "O45": [3.28, 6.12, 2.97], "O62": [2.17, 4.09, 5.58], "O64": [6.0, 1.41, 3.56]}}]}